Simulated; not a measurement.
{"formula": "LaAg2BiS4", "space_group": "P2/m", "property": "Seebeck coefficient against doping and temperature", "of": {"carriers": "holes"}, "method": {"name": "Boltzmann equation at a constant relaxation time, on HSE06's bands with spin–orbit coupling, as our own script fitted them to its levels and r²SCAN's", "program": "The DFT code and BoltzTraP2 26.3.1", "known_error": "In our tests on 16 doped crystals with gaps under 1 eV in r²SCAN, it missed 66 measured coefficients by 20 μV/K in the median, and nine in ten by under 70."}, "notes": ["BoltzTraP2 interpolated the bands from 646 k-points that symmetry leaves distinct, and misses further points near the edges by about 1 meV.", "Each mass is that of one parabolic band with as many holes and the same conductivity or Seebeck coefficient. Those are of the holes alone, and count the undoped crystal's own among them.", "The values without an axis are for grains of all orientations side by side. In so low a symmetry the axes are the conductivity's principal ones, which are found anew at each doping and temperature.", "While one sign of carrier conducts, the coefficient depends on how the relaxation time changes with energy, and not on its length. The second set of values has scattering in proportion to the density of states, which in doped crystals missed measurements by more, nearly always falling short, and sometimes had the wrong sign.", "The highest power factor is sought among the dopings of 10¹⁷ to 10²¹ per cm³ that give the coefficient the carriers' own sign, and leave the Fermi level within 0.5 eV of the gap.", "Doping only moves the Fermi level in the static crystal's bands, which is crude at 10²¹ per cm³. Phonon drag and polarons are left out, and whether the crystal can be so doped or so heated isn't calculated.", "The remaining notes are on the crystal's structure and ground state.", "r²SCAN puts Cu's and Ag's filled d levels too high, so such a compound's gap is typically 0.6 to 1.1 eV too narrow, and can close.", "With spin–orbit coupling a gap in r²SCAN is usually too narrow, so it needn't be nearer the real one than the gap without."], "caution": "Some of these results are doubtful; see the notes after them.", "values": {"net_doping_per_cm3": [1e+18, 1e+19, 1e+20, 1e+21], "seebeck_coefficient_microvolt_per_K": {"300 K": [441, 262, 152, 39], "600 K": [610, 414, 236, 74], "900 K": [652, 475, 282, 102]}, "seebeck_coefficient_with_scattering_by_density_of_states_microvolt_per_K": {"300 K": [333, 149, 36, 24], "600 K": [468, 275, 123, 42], "900 K": [535, 362, 186, 55]}, "seebeck_coefficient_by_axis_microvolt_per_K": {"best conducting": {"300 K": [419, 235, 119, 38], "600 K": [572, 378, 208, 71], "900 K": [639, 451, 264, 98]}, "second": {"300 K": [478, 304, 205, 42], "600 K": [666, 468, 271, 78], "900 K": [657, 502, 304, 108]}, "third": {"300 K": [522, 348, 183, 38], "600 K": [640, 444, 252, 72], "900 K": [672, 485, 288, 100]}}, "conductivity_over_relaxation_time_1e18_per_ohm_m_s": {"300 K": [0.093, 0.92, 8.7, 79], "600 K": [0.086, 0.85, 8.3, 73], "900 K": [0.08, 0.78, 7.7, 65]}, "conductivity_over_relaxation_time_by_axis_1e18_per_ohm_m_s": {"best conducting": {"300 K": [0.2, 1.9, 14, 95], "600 K": [0.14, 1.4, 12, 89], "900 K": [0.11, 1.1, 10, 79]}, "second": {"300 K": [0.042, 0.43, 6.2, 85], "600 K": [0.064, 0.65, 7.2, 79], "900 K": [0.073, 0.71, 7.3, 70]}, "third": {"300 K": [0.036, 0.39, 5.3, 56], "600 K": [0.054, 0.54, 5.7, 52], "900 K": [0.055, 0.54, 5.4, 46]}}, "undoped_seebeck_coefficient_microvolt_per_K": {"600 K": 146, "900 K": 137}, "undoped_seebeck_coefficient_with_scattering_by_density_of_states_microvolt_per_K": {"600 K": 98, "900 K": 7}, "undoped_seebeck_coefficient_by_axis_microvolt_per_K": {"best conducting": {"600 K": -364, "900 K": -184}, "second": {"600 K": 563, "900 K": 426}, "third": {"600 K": 419, "900 K": 387}}, "undoped_conductivity_over_relaxation_time_1e18_per_ohm_m_s": {"600 K": 0.00027, "900 K": 0.017}, "undoped_conductivity_over_relaxation_time_by_axis_1e18_per_ohm_m_s": {"best conducting": {"600 K": 0.00034, "900 K": 0.024}, "second": {"600 K": 0.00033, "900 K": 0.018}, "third": {"600 K": 0.00014, "900 K": 0.0096}}, "undoped_carriers_of_each_sign_per_cm3": {"600 K": 1800000000000000.0, "900 K": 1.3e+17}, "fermi_level_below_the_valence_band_top_eV": {"300 K": [-0.05, 0.01, 0.11, 0.29], "600 K": [-0.19, -0.07, 0.06, 0.28], "900 K": [-0.37, -0.19, 0.0, 0.26]}, "conductivity_mass_in_electron_masses": {"300 K": [0.3, 0.31, 0.33, 0.36], "600 K": [0.33, 0.33, 0.34, 0.38], "900 K": [0.36, 0.36, 0.37, 0.43]}, "seebeck_mass_in_electron_masses": {"300 K": [0.67, 0.75, 1.3, 1.3], "600 K": [1.2, 1.3, 1.4, 1.3], "900 K": [1.3, 1.3, 1.4, 1.2]}, "highest_power_factor_over_relaxation_time_1e10_W_per_m_K2_s": {"300 K": 26, "600 K": 61, "900 K": 86}, "doping_at_that_power_factor_per_cm3": {"300 K": 3e+20, "600 K": 3e+20, "900 K": 4e+20}, "seebeck_coefficient_at_that_power_factor_microvolt_per_K": {"300 K": 105, "600 K": 149, "900 K": 169}, "gap_of_these_bands_eV": 1.05}, "structure": {"cell": {"a": 6.639, "b": 4.141, "c": 7.183, "beta": 112.1}, "sites": [["Ag", "1a", 0, 0, 0], ["Ag", "1f", 0, 0.5, 0.5], ["La", "1e", 0.5, 0.5, 0], ["Bi", "1g", 0.5, 0, 0.5], ["S", "2m", 0.2467, 0, 0.7399], ["S", "2n", 0.2418, 0.5, 0.2483]], "relaxed_in": "r²SCAN", "starting_structure": "a calculated one from the Alexandria database"}, "ground_state": {"method": "r²SCAN", "program": "dft", "energy_above_hull_meV_per_atom": 59, "magnetic_order": "none"}, "notes_on_the_results": {"notes": ["The bands are r²SCAN's, corrected by a fit to HSE06's own levels at 51 k-points. Near the edges the fit misses a point that is left out of it by about 6 meV, on average.", "The bands have a gap of 1.05 eV, against a gap of 0.74 eV in r²SCAN with spin–orbit coupling. HSE06 places f bands only roughly, so these results would be unreliable if the narrow f bands of La lay near a band edge, which this calculation doesn't tell.", "Within 0.3 eV of their top, the valence bands have maxima at the zone-boundary point k = (0, 0.5, 0) (one valley) and at a point near k = (0.25, 0.2, 0.25) (4 valleys, 0.10 eV lower). Here k is in the reciprocal axes of the conventional cell. Valleys with a barrier of under 15 meV between them count as one.", "The undoped crystal's own electrons and holes change the coefficient by 10 μV/K or more up to 10¹⁸ per cm³ at 900 K, and the second set's often at heavier doping and lower temperature too. Those values hang on the gap, and on giving electrons and holes the same relaxation time.", "The undoped values hang on the gap, and the coefficient above all on the assumption that electrons and holes have the same relaxation time. At 600 K they hold only for a perfect crystal, since a real one's defects can outnumber so few carriers. At 300 K the gap is too wide for the sums to give them."]}, "run_times": {"this_property": ["r²SCAN+SOC single point with band energies, 9 runs (8 atoms, 54 k-points): from 10 s (bands at 13 k-points) to 74 s (bands at 133 k-points) on 16 vCPUs (Intel Xeon), summing to 4.7 min.", "Gaussian-process model of a hybrid's correction to the bands, 3 runs: 1 to 2 s each on 4 vCPUs (AMD EPYC), summing to 5 s.", "HSE06+SOC single point with band energies, 2 runs (8 atoms, 24 k-points, light settings): 2.3 min (bands at 18 k-points) and 2.6 min (bands at 22 k-points) on 16 vCPUs (Intel Xeon).", "BoltzTraP2, band interpolation and Boltzmann transport (8 atoms, 5 bands, 646 irreducible k-points): 25 s on 4 vCPUs (AMD EPYC).", "BoltzTraP2, band interpolation and search for valleys (8 atoms, 5 bands, 646 irreducible k-points): 22 s on 4 vCPUs (AMD EPYC).", "Together these used 2.6 vCPU-hours."]}}